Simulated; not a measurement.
{"formula": "TbPO4", "space_group": "I4_1/amd", "property": "the optical frequencies, with the atoms that move in each", "method": {"name": "lattice dynamics at Γ, starting from the crystal as relaxed in r²SCAN+rVV10", "program": "our DFT code", "run_in": "r²SCAN+rVV10", "as_run": ["Our DFT code calculated the vibrations at Γ from displacements in r²SCAN+rVV10, for the relaxed crystal."], "in_general": "The harmonic frequencies at the zone centre of the primitive cell are calculated in the ground state's own method and magnetic order, for a metal or an insulator. They leave out the longitudinal shift, anharmonicity and the rest of the zone, so they can't show that a crystal is stable. Against 15 or more crystals' measurements, r²SCAN's and HSE06's highest frequency was typically 2 or 3% off, more if soft. Our DFT code gives the force constants, or VASP the forces on displaced atoms, from which our own scripts take them. The scripts impose the crystal's symmetry and the acoustic sum rule, and find the modes.", "caveats": ["Our PAW files hold the 4f electrons of Tb in the core, as those of a trivalent ion, so its 4f moments and levels are left out unless a method treats that shell by name."]}, "notes": ["Our DFT code calculated the vibrations at Γ from displacements in r²SCAN+rVV10, for the relaxed crystal."], "values": {"lowest_optical_vibration_at_Γ_in_cm⁻¹": 107, "highest_vibration_at_Γ_without_the_longitudinal_shift_in_cm⁻¹": 1061}, "structure": {"origin_choice": 2, "cell": {"a": 6.896, "c": 6.036}, "sites": [["Tb", "4a", 0, 0.75, 0.125], ["P", "4b", 0, 0.25, 0.375], ["O", "16h", 0, 0.075, 0.2163]], "relaxed_in": "r²SCAN+rVV10", "starting_structure": "a measured one from the Crystallography Open Database"}, "notes_on_the_results": {"notes": ["Optical vibrations at Γ in cm⁻¹, each with the element that has the largest share of its kinetic energy: 107 (100% O), 132 (×2, 65% Tb), 146 (92% Tb), 185 (×2, 66% O), 204 (×2, 50% O), 227 (100% O), 276 (54% O), 304 (×2, 73% O), 305 (65% O), 325 (100% O), 337 (×2, 94% O), 410 (100% O), 484 (100% O), 514 (×2, 71% O), 555 (100% O), 570 (×2, 78% O), 628 (66% O), 650 (70% O), 987 (100% O), 993 (×2, 59% O), 1000 (100% O), 1020 (×2, 59% O), 1060 (56% O), 1061 (60% O). In a polar crystal these are the transverse frequencies.", "Each element's frequency in cm⁻¹, if one of its atoms moved in every primitive cell, all in step, with the other atoms held, as a root mean square over sites and directions: Tb 161, P 735 and O 597. The root mean square of all the frequencies at Γ, with the three acoustic ones as zero, is 576 cm⁻¹."]}, "run_times": {"this_calculation": ["Our DFT code, r²SCAN+rVV10 finite-difference Γ-point phonons with their ground state (12 atoms, 4×4×4 k-mesh): 70 s on 16 vCPUs (AMD EPYC)."]}}